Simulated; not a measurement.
{"formula": "YSi2", "space_group": "P6/mmm", "property": "relaxed structure and ground state", "method": {"name": "r²SCAN", "program": "ABINIT 10.8.3", "in_general": "The crystal is relaxed with density functional theory in ABINIT, a plane-wave PAW code, using r²SCAN, a meta-GGA functional, with spin. DFT starts from a learned potential's guess (PET-MAD or PET-OMat) where that lies near the starting structure, and from the starting structure too where the guess goes far. A few collinear magnetic orders are tried wherever a moment survives, and the relaxation keeps the starting symmetry unless such an order lowers it. All this is at 0 K, for perfectly ordered crystals, without zero-point energy, spin–orbit coupling, a Hubbard U or long-range dispersion forces. ABINIT's PAW files are the JTH set, which was made with PBE.", "caveats": ["The real crystal lacks some of its Si. This is the ideal structure, with none missing."]}, "structure": {"cell": {"a": 4.068, "c": 4}, "sites": [["Y", "1a", 0, 0, 0], ["Si", "2d", "1/3", "2/3", 0.5]], "relaxed_in": "r²SCAN", "starting_structure": "a calculated one from the Materials Project", "before_relaxation": {"space_group": "P6/mmm", "cell": {"a": 4.075, "c": 3.99}, "sites": [["Y", "1a", 0, 0, 0], ["Si", "2d", "1/3", "2/3", 0.5]]}}, "values": {"volume_Å3_per_atom": 19.11, "density_g_per_cm3": 4.2, "formation_energy_eV_per_atom": -0.546, "band_gap_eV": 0.0, "magnetic_order": "none"}, "notes_on_the_results": {"notes": ["Relaxed YSi₂: space group P6/mmm, 3 atoms in the primitive cell, 19.11 Å³ per atom, 4.20 g/cm³", "Neighbours: Y has 12 Si at 3.08 Å. Si has 3 Si at 2.35 Å and 6 Y at 3.08 Å. The shortest Y–Y distance is 4.00 Å.", "Formation energy: −0.546 eV per atom, from hcp Y (space group P6_3/mmc, ferromagnetic in r²SCAN, unlike the real metal; the moments lower it by about 40 meV per atom) and Si (space group Fd-3m).", "Magnetism: no moments. No lower state came from starting with parallel spins.", "Band gap (r²SCAN): none, so it is a metal. The density of states at the Fermi level, averaged over about 0.1 eV, is 0.61 per eV per atom."]}, "run_times": {"this_calculation": ["ABINIT, r²SCAN single point, 3 runs (3 atoms, light settings): from 27 s (8×8×8 k-mesh) to 75 s (8×8×8 k-mesh, spin-polarised) on 16 vCPUs, summing to 2.4 min.", "The learned potential PET-OMat, finite-difference Hessian to precondition DFT's relaxation, 2 runs (3 atoms): 7 s each on 4 vCPUs (Intel Xeon).", "ABINIT, r²SCAN relaxation, 2 runs (3 atoms): 2.0 min (13×13×13 k-mesh, 3 steps) and 2.6 min (8×8×8 k-mesh, 5 steps) on 16 vCPUs.", "ABINIT, r²SCAN single point with band energies (3 atoms, 10×10×10 k-mesh, bands at 171 k-points): 56 s on 16 vCPUs (Intel Xeon).", "Together these used 2.2 vCPU-hours."]}}